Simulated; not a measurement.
{"formula": "C6H5AgN2O2S", "space_group": "P2_1/c", "property": "one free layer's structure and bands, and the energy to peel it off the crystal", "method": {"name": "r²SCAN+rVV10, with HSE06 for the gap that is marked so", "program": "dft", "known_error": "In our tests its exfoliation energies lay within the wide scatter of measurements for three crystals and 35% under the one measurement for a fourth, the gaps of 11 monolayers were on average a fifth narrower than tunnelling spectra give on a substrate (which itself narrows them), and the ionisation energies of three dichalcogenides were within 0.15 eV of the usual values on a substrate, so that with the narrow gaps their affinities came out 0.4 to 0.6 eV too large, while wide-gap BN's ionisation energy was 1.5 eV too small. Those tests were all without HSE06."}, "notes": ["X lies along the layer's a, and Y along its b.", "The layer's values leave out spin–orbit coupling.", "The shortest contact between the crystal's layers is O–H.", "The layer was relaxed with about 14 Å of vacuum between its images, keeping its symmetry, and wasn't tested for distortions or unstable vibrations. Its cell is converged to about 0.3% by its stress, with any steps made between relaxations in fixed cells.", "The space group and the ground state are the bulk crystal's, as are the sizes of the errors in the later notes, though their warnings about the method hold for the layer too.", "The remaining notes are on the crystal's structure and ground state.", "r²SCAN+rVV10 puts Cu's and Ag's filled d levels too high, so such a compound's gap is typically 0.6 to 1.1 eV too narrow, and can close."], "caution": "Some of these results are doubtful; see the notes after them.", "structure": {"free_layer": {"layer_group_in_its_standard_setting": "p2_1/b11", "cell": {"a": 6.697, "b": 10.654, "gamma": 90.0}, "columns": ["element", "x", "y", "height_Å"], "atoms": [["Ag", 0.3144, 0.4788, -0.715], ["Ag", 0.8144, 0.0212, -0.715], ["Ag", 0.1856, 0.9788, 0.715], ["Ag", 0.6856, 0.5212, 0.715], ["C", 0.2496, 0.7444, -4.09], ["C", 0.7496, 0.7556, -4.09], ["C", 0.2851, 0.6366, -3.357], ["C", 0.7851, 0.8634, -3.357], ["C", 0.2779, 0.1212, -2.747], ["C", 0.7779, 0.3788, -2.747], ["C", 0.3328, 0.8656, -2.321], ["C", 0.8328, 0.6344, -2.321], ["C", 0.2992, 0.2545, -2.218], ["C", 0.7992, 0.2455, -2.218], ["C", 0.3763, 0.758, -1.566], ["C", 0.8763, 0.742, -1.566], ["C", 0.1237, 0.258, 1.566], ["C", 0.6237, 0.242, 1.566], ["C", 0.2008, 0.7545, 2.218], ["C", 0.7008, 0.7455, 2.218], ["C", 0.1672, 0.3656, 2.321], ["C", 0.6672, 0.1344, 2.321], ["C", 0.2221, 0.6212, 2.747], ["C", 0.7221, 0.8788, 2.747], ["C", 0.2149, 0.1366, 3.357], ["C", 0.7149, 0.3634, 3.357], ["C", 0.2504, 0.2444, 4.09], ["C", 0.7504, 0.2556, 4.09], ["O", 0.2493, 0.3406, -2.983], ["O", 0.7493, 0.1594, -2.983], ["O", 0.366, 0.2683, -1.034], ["O", 0.866, 0.2317, -1.034], ["O", 0.134, 0.7683, 1.034], ["O", 0.634, 0.7317, 1.034], ["O", 0.2507, 0.8406, 2.983], ["O", 0.7507, 0.6594, 2.983], ["N", 0.2716, 0.8597, -3.582], ["N", 0.7716, 0.6403, -3.582], ["N", 0.3496, 0.6447, -2.086], ["N", 0.8496, 0.8553, -2.086], ["N", 0.1504, 0.1447, 2.086], ["N", 0.6504, 0.3553, 2.086], ["N", 0.2284, 0.3597, 3.582], ["N", 0.7284, 0.1403, 3.582], ["H", 0.1999, 0.7385, -5.121], ["H", 0.6999, 0.7615, -5.121], ["H", 0.2625, 0.5429, -3.749], ["H", 0.7625, 0.9571, -3.749], ["H", 0.3708, 0.1098, -3.633], ["H", 0.8708, 0.3902, -3.633], ["H", 0.1225, 0.1019, -3.005], ["H", 0.6225, 0.3981, -3.005], ["H", 0.4301, 0.764, -0.544], ["H", 0.9301, 0.736, -0.544], ["H", 0.0699, 0.264, 0.544], ["H", 0.5699, 0.236, 0.544], ["H", 0.3775, 0.6019, 3.005], ["H", 0.8775, 0.8981, 3.005], ["H", 0.1292, 0.6098, 3.633], ["H", 0.6292, 0.8902, 3.633], ["H", 0.2375, 0.0429, 3.749], ["H", 0.7375, 0.4571, 3.749], ["H", 0.3001, 0.2385, 5.121], ["H", 0.8001, 0.2615, 5.121], ["S", 0.3634, 0.0106, -1.501], ["S", 0.8634, 0.4894, -1.501], ["S", 0.1366, 0.5106, 1.501], ["S", 0.6366, 0.9894, 1.501]], "relaxed_in": "r²SCAN+rVV10"}, "bulk_crystal": {"cell": {"a": 9.902, "b": 10.661, "c": 6.661, "beta": 100.28}, "sites": [["Ag", "4e", 0.0751, 0.0283, 0.3332], ["C", "4e", 0.1629, 0.7484, 0.9163], ["C", "4e", 0.2274, 0.2447, 0.8553], ["C", "4e", 0.2382, 0.6433, 0.3917], ["C", "4e", 0.2788, 0.1108, 0.844], ["C", "4e", 0.3474, 0.6298, 0.8674], ["C", "4e", 0.4207, 0.7386, 0.8482], ["O", "4e", 0.1075, 0.2393, 0.3936], ["O", "4e", 0.3075, 0.1704, 0.3243], ["N", "4e", 0.2179, 0.6358, 0.9017], ["N", "4e", 0.3666, 0.6472, 0.3593], ["H", "4e", 0.0585, 0.7468, 0.4442], ["H", "4e", 0.2992, 0.0916, 0.6909], ["H", "4e", 0.3734, 0.0969, 0.9541], ["H", "4e", 0.3893, 0.5369, 0.8529], ["H", "4e", 0.4751, 0.2359, 0.6807], ["S", "4e", 0.1529, 0.001, 0.9033]], "relaxed_in": "r²SCAN+rVV10", "starting_structure": "a measured one from the Crystallography Open Database"}}, "values": {"exfoliation_energy_meV_per_Å2": 19.0, "exfoliation_energy_meV_per_atom": 20, "layer_band_gap_eV": 2.47, "layer_gap_is_direct": null, "layer_least_direct_gap_eV": 2.49, "layer_least_direct_gap_at": "Γ", "layer_band_gap_hse06_eV": 3.42, "layer_ionisation_energy_eV": 5.42, "layer_electron_affinity_eV": 2.95, "layer_magnetic_order": "none", "layer_thickness_between_outermost_nuclei_Å": 10.24, "layer_strain_when_freed_percent": {"least": -0.1, "greatest": 0.5}, "layer_spacing_in_the_crystal_Å": 9.74, "shortest_contact_between_layers_Å": 2.29}, "ground_state": {"method": "r²SCAN+rVV10", "program": "dft", "energy_above_hull_meV_per_atom": 277, "magnetic_order": "none"}, "notes_on_the_results": {"notes": ["The layer's gap comes out indirect, with its valence top at a point 0.6 of the way from Γ to X and its conduction bottom at Γ, but by under 0.1 eV, too little for the method to settle.", "In HSE06, by the DFT code, at the same positions and without spin–orbit coupling, the layer's gap is 3.42 eV, indirect by 0.10 eV. The crystal's gap in HSE06 is 3.53 eV."]}, "run_times": {"this_property": ["r²SCAN+rVV10 single point, 10 runs (68 atoms): from 13 s (36 k-points) to 26 s (12 k-points, cell with vacuum) on 16 vCPUs (AMD EPYC), summing to 3.2 min.", "r²SCAN+rVV10 relaxation in a fixed cell, 6 runs (68 atoms): from 37 s (36 k-points, 11 steps) to 65 s (12 k-points, cell with vacuum, 12 steps) on 16 vCPUs (AMD EPYC), summing to 5.2 min.", "r²SCAN+rVV10 single point with band energies, 2 runs (68 atoms, 12 k-points, cell with vacuum): 55 s (bands at 37 k-points) and 74 s (bands at 35 k-points) on 16 vCPUs (AMD EPYC).", "HSE06 single point with band energies, 2 runs (68 atoms, bands at 4 k-points): 50 s (20 k-points) and 83 s (4 k-points, cell with vacuum) on 32 vCPUs (AMD EPYC).", "Together these used 4.0 vCPU-hours."]}}